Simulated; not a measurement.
{"formula": "FeCo", "space_group": "Pm-3m", "property": "phonon spectrum", "method": {"name": "harmonic phonons by finite displacements in r²SCAN", "program": "The DFT code for the forces and phonopy 4.13 for the interpolation, with our own scripts for the force constants and sums", "known_error": "In our tests on crystals that r²SCAN makes magnetic metals, the highest optical frequency at Γ, without any longitudinal shift, was typically 4% from the measured one and at worst 19% (12 crystals), but it gave a stable ferromagnet (hcp Co) a large imaginary mode in two programs."}, "notes": ["The force constants are from frozen waves at 5 distinct wavevectors, on a superlattice that is at least 8 Å across.", "The electrons are smeared by 0.15 eV, which weakens any anomaly that comes from the Fermi surface.", "On a superlattice under 10 Å across the displacements may be off by 5% or more, since it has few of the long waves on which they rest.", "The sums over the modes are given whether or not the crystal survives to each temperature, and leave out anharmonicity, thermal expansion, the electrons' part and the spins' part.", "The k-points can move a metal's low modes far: in our tests a denser mesh raised one by half in one metal, and made a large imaginary one real in another.", "An instability that the Fermi surface causes between the calculated wavevectors could be missed, as could a weak one to a uniform strain.", "The Debye temperature is that of a Debye spectrum with the same mean frequency, and can lie far from the usual one, which rests on the sound waves.", "The dispersion's lines are in the reciprocal axes of the conventional cell, and run from Γ up to the wave that doubles the primitive cell. A point with * is interpolated, which is least sure for the lowest branches, and can make a real mode imaginary. On a superlattice under 10 Å across, a low mode with * can be off by half or more, as one was in our test of HfVGe.", "The remaining notes are on the crystal's structure and ground state.", "r²SCAN can give a metal moments that are too large, or that the real one lacks, and can choose the wrong order."], "structure": {"cell": {"a": 2.838}, "sites": [["Fe", "1a", 0, 0, 0], ["Co", "1b", 0.5, 0.5, 0.5]], "relaxed_in": "r²SCAN", "starting_structure": "a measured one from the Crystallography Open Database"}, "values": {"has_imaginary_modes": false, "highest_frequency_cm-1": 315, "optical_frequencies_at_gamma_cm-1": [279, 279, 279], "frequencies_at_zone_boundary_cm-1": {"M": [187, 187, 202, 212, 315, 315], "X": [217, 217, 221, 221, 271, 303], "R": [255, 255, 255, 262, 262, 262]}, "dispersion_cm-1": {"(ζ, 0, 0)": {"ζ = 0": [0, 0, 0, 279, 279, 279], "ζ = 1/8*": [63, 63, 95, 277, 277, 286], "ζ = 1/4*": [123, 123, 179, 268, 268, 299], "ζ = 3/8*": [176, 176, 243, 249, 249, 306], "ζ = 1/2": [217, 217, 221, 221, 271, 303]}, "(ζ, ζ, 0)": {"ζ = 0": [0, 0, 0, 279, 279, 279], "ζ = 1/8*": [83, 86, 133, 274, 277, 288], "ζ = 1/4*": [145, 154, 234, 255, 260, 304], "ζ = 3/8*": [178, 194, 215, 224, 297, 313], "ζ = 1/2": [187, 187, 202, 212, 315, 315]}, "(ζ, ζ, ζ)": {"ζ = 0": [0, 0, 0, 279, 279, 279], "ζ = 1/8*": [101, 101, 158, 270, 284, 284], "ζ = 1/4": [173, 173, 236, 261, 284, 284], "ζ = 3/8*": [221, 224, 224, 274, 274, 288], "ζ = 1/2": [255, 255, 255, 262, 262, 262]}}, "density_of_states": {"bin_width_cm-1": 20, "percent_of_modes": [0, 0, 0, 0, 1, 1, 2, 3, 6, 11, 16, 14, 10, 10, 13, 12]}, "mean_frequency_cm-1": 234, "mean_frequency_by_element_cm-1": {"Fe": 237, "Co": 232}, "debye_temperature_of_the_mean_frequency_K": 449, "widest_gap_cm-1": 0, "zero_point_energy_meV_per_atom": 43.5, "vibrational_free_energy_meV_per_atom": {"50 K": 43, "100 K": 42, "200 K": 32, "298 K": 11, "600 K": -92, "1000 K": -288}, "vibrational_entropy_J_per_K_mol_atoms": {"50 K": 0.6, "100 K": 4.7, "200 K": 15.5, "298 K": 24.0, "600 K": 40.4, "1000 K": 53.0}, "isochoric_heat_capacity_J_per_K_mol_atoms": {"50 K": 2.2, "100 K": 10.8, "200 K": 19.7, "298 K": 22.4, "600 K": 24.3, "1000 K": 24.7}, "isochoric_specific_heat_at_298_K_J_per_g_K": 0.39, "mean_on_site_force_constant_N_per_m": {"Fe": 193, "Co": 196}, "rms_displacement_along_one_axis_at_298_K_Å": {"Fe": 0.057, "Co": 0.056}, "rms_displacement_along_one_axis_at_0_K_Å": {"Fe": 0.037, "Co": 0.036}}, "ground_state": {"method": "r²SCAN", "program": "dft", "energy_above_hull_meV_per_atom": 0, "magnetic_order": "ferromagnetic"}, "notes_on_the_results": {"notes": ["The zone's boundary is listed only where a wave doubles the cell. The softest mode there has 51% of its kinetic energy on Co and 49% on Fe.", "The spectrum has no gap wider than 6 cm⁻¹.", "The forces are those of its calculated ferromagnetic order at 0 K."]}, "run_times": {"this_property": ["r²SCAN single point (2 atoms, 11,664 k-points, spin-polarised): 16 s on 4 vCPUs (AMD EPYC).", "r²SCAN single point, 6 runs (spin-polarised): from 84 s (2 atoms, 11,664 k-points) to 7.2 min (8 atoms, 2,916 k-points) on 16 vCPUs, summing to 21 min.", "phonopy, phonon spectrum and thermal properties from given force constants (2 atoms): 2 s on 4 vCPUs (Intel Xeon).", "phonopy, phonon density of states from given force constants (2 atoms): 2 s on 4 vCPUs (Intel Xeon).", "phonopy, phonon dispersion from given force constants (2 atoms): 2 s on 4 vCPUs (Intel Xeon).", "Together these used 5.6 vCPU-hours."]}}